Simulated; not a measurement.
{"formula": "WO2", "space_group": "P2_1/c", "property": "relaxed structure and ground state", "method": {"name": "r²SCAN", "program": "dft", "spin_orbit_shift_from": {"band gap": "r²SCAN+SOC", "formation energy": "r²SCAN+SOC"}, "in_general": "The crystal is relaxed with density functional theory in a plane-wave PAW code, using r²SCAN, a meta-GGA functional, with spin. DFT starts from a learned potential's guess (PET-MAD or PET-OMat) where that lies near the starting structure, and from the starting structure too where the guess goes far. A few collinear magnetic orders are tried wherever a moment survives, and the relaxation keeps the starting symmetry unless such an order lowers it. All this is at 0 K, for perfectly ordered crystals, without zero-point energy, spin–orbit coupling, a Hubbard U or long-range dispersion forces."}, "structure": {"cell": {"a": 5.563, "b": 4.91, "c": 5.672, "beta": 120.8}, "sites": [["W", "4e", 0.2288, 0.0071, 0.2143], ["O", "4e", 0.1138, 0.7206, 0.3782], ["O", "4e", 0.3901, 0.1986, 0.5925]], "relaxed_in": "r²SCAN", "starting_structure": "a guess that was made from an entry of the Crystallography Open Database, and that a learned potential may have relaxed", "before_relaxation": {"space_group": "P2_1/c", "cell": {"a": 5.564, "b": 4.899, "c": 5.664, "beta": 120.44}, "sites": [["W", "4e", 0.2309, 0.0088, 0.2162], ["O", "4e", 0.1138, 0.7212, 0.3793], ["O", "4e", 0.3901, 0.1981, 0.5916]]}}, "values": {"volume_Å3_per_atom": 11.09, "density_g_per_cm3": 10.77, "formation_energy_eV_per_atom": -2.095, "cohesive_energy_eV_per_atom": 6.64, "band_gap_eV": 0.0, "formation_energy_with_spin_orbit_eV_per_atom": -2.076, "band_gap_with_spin_orbit_eV": 0.0, "magnetic_order": "none"}, "notes_on_the_results": {"notes": ["Relaxed WO₂: space group P2_1/c, 12 atoms in the primitive cell, 11.09 Å³ per atom, 10.77 g/cm³", "Neighbours: W has 6 O at 1.97 to 2.08 Å and 1 W at 2.46 Å [WO₆ octahedron, angles 83 to 104°]. O1 has 3 W (1 at 1.97, 1 at 2.00 and 1 at 2.01 Å). O2 has 3 W (1 at 2.00 and 2 at 2.08 Å).", "Formation energy: −2.095 eV per atom, from bcc W (space group Im-3m) and O₂ molecules.", "Cohesive energy: 6.64 eV per atom, from free atoms. The elements' own are W 7.97, O 2.84. The calculated values leave out spin–orbit coupling, which lowers the cohesive energy of this crystal by 0.14 eV per atom, to 6.50. That estimate combines the change in its formation energy with those in the elements' own cohesive energies.", "Magnetism: no moments. No lower state came from starting with parallel or opposed spins.", "Band gap (r²SCAN): none, so it is a metal. Its electrons could fill whole bands, but these overlap the next by at least 0.72 eV. The density of states at the Fermi level, averaged over about 0.1 eV, is 0.13 per eV per atom.", "In r²SCAN it is a metal with spin–orbit coupling and without it. The coupling hardly changes the density of states at the Fermi level.", "In r²SCAN the coupling raises the formation energy by 0.019 eV per atom, to −2.076."]}, "run_times": {"this_calculation": ["The learned potential PET-MAD, first guess at the structure, which DFT may not use (12 atoms): 10 s on 4 vCPUs (Intel Xeon).", "r²SCAN single point, 8 runs (12 atoms): from 4 s (120 k-points, light settings) to 12 s (144 k-points, light settings) on 4 vCPUs, summing to 61 s.", "r²SCAN single point, 4 runs: from 4 s (12 atoms, 120 k-points, spin-polarised, light settings) to 13 s (24 atoms, 72 k-points, spin-polarised, light settings) on 16 vCPUs, summing to 36 s.", "r²SCAN relaxation (12 atoms, 288 k-points, 7 steps): 15 s on 16 vCPUs (Intel Xeon).", "r²SCAN single point with band energies (12 atoms, 320 k-points, bands at 442 k-points): 8 s on 16 vCPUs (AMD EPYC).", "r²SCAN single point with density of states (12 atoms, 126 k-points, 1,008-point k-mesh for the density of states): 6 s on 16 vCPUs (AMD EPYC).", "r²SCAN+SOC single point with density of states (12 atoms, 126 k-points, 1,008-point k-mesh for the density of states): 17 s on 16 vCPUs (AMD EPYC).", "Together these used 27 vCPU-minutes."]}}